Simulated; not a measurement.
{"formula": "Ti3V2Sb(PO4)6", "space_group": "R3", "property": "effective masses", "method": {"name": "r²SCAN+U without spin–orbit coupling or phonons, as the bare bands' conductivity masses, averaged over each edge's carriers at 300 K", "program": "The DFT code and BoltzTraP2 26.3.1"}, "notes": ["A carrier's mass is the harmonic mean over directions.", "The distance to the next band is the least at one k-point, among the states within 0.1 eV of the edge.", "A density-of-states mass is that of one band with both spins which would hold as many carriers.", "The moments are held in their order, which a real crystal may have lost at 300 K. Another order, even of nearly the same energy, can halve or double a heavy mass.", "Values are capped at 50 mₑ. A heavier mass is only rough, and the interpolation's noise can make it far too light.", "These masses can depend strongly on the U, and with the same U two codes differed by a quarter in one of our tests. Real carriers in such a crystal may hop as small polarons, which are left out.", "Coordinates of k are in the reciprocal axes of the conventional cell.", "The remaining notes are on the crystal's structure and ground state.", "In our tests on oxides, the gap in r²SCAN with a U missed measured ones by 0.5 eV on average, and was about as often too wide as too narrow.", "r²SCAN+U can choose the wrong magnetic order, or give one to a crystal that really has none."], "caution": "Some of these results are doubtful; see the notes after them.", "structure": {"cell": {"a": 8.738, "c": 20.295}, "sites": [["Ti", "3a", 0, 0, 0], ["Ti", "3a", 0, 0, 0.2085], ["Ti", "3a", 0, 0, 0.5115], ["V", "3a", 0, 0, 0.3593], ["V", "3a", 0, 0, 0.8574], ["Sb", "3a", 0, 0, 0.7046], ["P", "9b", -0.0047, 0.3102, 0.6127], ["P", "9b", 0.006, 0.7035, 0.1061], ["O", "9b", -0.0052, 0.1628, 0.2759], ["O", "9b", 0.0175, 0.83, 0.7823], ["O", "9b", 0.0137, 0.818, 0.1648], ["O", "9b", 0.0852, 0.4104, 0.3487], ["O", "9b", 0.1596, 0.4738, 0.227], ["O", "9b", 0.1186, 0.6558, 0.7092], ["O", "9b", 0.1647, 0.484, 0.5967], ["O", "9b", 0.1684, 0.6762, 0.1076]], "relaxed_in": "r²SCAN+U (U = 1.4 eV on Ti and 1 eV on V)", "starting_structure": "a calculated one from the Materials Project"}, "values": {"electron_mass_mₑ": "over 50", "electron_masses_by_direction_mₑ": {"in the ab plane": "over 50", "along c": "over 50"}, "electron_density_of_states_mass_mₑ": 21, "effective_density_of_conduction_states_at_300_K_per_cm3": 2.4e+21, "conduction_bottom_at": "zone-boundary point k = (0, 0.5, 1)", "distance_to_the_next_conduction_band_of_its_spin_eV": 0.03, "distance_to_the_conduction_bottom_of_the_other_spin_eV": 0.04, "hole_mass_mₑ": "over 50", "hole_masses_by_direction_mₑ": {"in the ab plane": "over 50", "along c": "over 50"}, "hole_density_of_states_mass_mₑ": 22, "effective_density_of_valence_states_at_300_K_per_cm3": 2.7e+21, "valence_top_at": "zone-boundary point k = (0, 0.5, 1)", "distance_to_the_next_valence_band_of_its_spin_eV": 0.0, "distance_to_the_valence_top_of_the_other_spin_eV": 0.27}, "ground_state": {"method": "r²SCAN+U", "program": "dft", "energy_above_hull_meV_per_atom": 68, "magnetic_order": "ferrimagnetic", "kind_of_order_is_decided_in_this_method": false}, "notes_on_the_results": {"notes": ["Electrons, whose edge lies at the zone-boundary point k = (0, 0.5, 1): 360 mₑ in the ab plane and 210 along c, with a harmonic mean of 290. Their density-of-states mass, that of one band with both spins which would hold as many carriers as all their valleys do, is 21.0 mₑ. At the edge's own wavevector, the next band of its spin lies 0.06 eV higher. Among the states within 0.1 eV of the edge, that vertical distance falls to about 0.03 eV. The other spin's edge lies about 0.04 eV higher.", "Holes, whose edge lies at the zone-boundary point k = (0, 0.5, 1): 370 mₑ in the ab plane and 520 along c, with a harmonic mean of 410. Their density-of-states mass, that of one band with both spins which would hold as many carriers as all their valleys do, is 22.5 mₑ. At the edge's own wavevector, the next band of its spin lies 0.02 eV lower. Among the states within 0.1 eV of the edge, that vertical distance falls to zero. The other spin's edge lies about 0.27 eV lower.", "The gap of these bands, 0.79 eV, is well under HSE06's, 1.65, but HSE06 can overstate the gaps of such compounds, so either may be the nearer.", "A check of the slopes at some points suggests that the interpolation makes the holes about 9% too heavy.", "The remaining notes are on the crystal's structure and ground state.", "The crystal's relaxation moved far from the starting structure.", "The magnetic order is undecided, since the lowest states are too close to rank with confidence."], "on_the_method": {"known_error": "We have no test on magnets or on bands as narrow as its electrons' and holes', whose masses depend strongly on the functional and the U, and whose real carriers often hop as small polarons."}}, "run_times": {"this_property": ["r²SCAN+U single point with band energies, 4 runs (36 atoms, 98 k-points, spin-polarised): from 49 s (bands at 23 k-points) to 5.4 min (bands at 320 k-points) on 16 vCPUs (AMD EPYC), summing to 10 min.", "BoltzTraP2, band interpolation and Boltzmann transport (36 atoms, 14 bands, 23 irreducible k-points): 4 s on 4 vCPUs (AMD EPYC).", "Together these used 2.8 vCPU-hours."]}}